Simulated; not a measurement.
{"property": "core-level binding energies and their shifts (XPS)", "surface": "hydroxylated monoclinic HfO₂(-111), with 2.3 terminal OH and 2.3 bridging OH per nm²", "species": "ZnEt2 (diethylzinc), adsorbed whole. 1 of its C is bonded to 1 Hf of the surface; its Zn is bonded to 2 O of the surface; 1 of its H is bonded to 1 Hf of the surface.", "structure_from": "r²SCAN+rVV10 in our DFT code relaxed it, after a search with a learned potential. It's the lowest structure found in which the adsorbate stays whole, and its reactions, which may lead lower, weren't searched for. In that functional it lies at -1.60 eV from the clean slab and the free adsorbate.", "series": ["Core levels after adsorption of ZnEt2 on hydroxylated crystalline oxides, changing the oxide", "Core levels after adsorption of ZnEt2 on hydroxylated HfO₂, changing its form and face", "Core levels after adsorption of ZnEt2 on the metals, nitrides and oxides that meet in selective deposition, changing the surface", "Core levels after adsorption of ZnEt2 on monoclinic HfO₂(-111), changing how the surface is ended"], "slab": "The slab was cut from the bulk crystal, with 3 trilayers, of which the lowest is held. Water was split on it, at places that were sought with the learned potential PET-MAD and ranked in r²SCAN+rVV10. Its back has the same ending, which is held too. Here its cell has 22 H, 78 O, 36 Hf, Zn and 4 C in all, on 1.31 nm², which makes 0.76 of the added species per nm². A terminal OH can lean over to bridge two Hf at almost no change of energy, so an adsorbate can move it. On the like face of ZrO₂ every OH is bridging.", "definition": "A binding energy is the energy that takes one electron out of that atom's core shell, with the other electrons relaxed and the nuclei held, as in the main line of an X-ray photoelectron spectrum (XPS). It counts from the clean face's vacuum level, with the substrate's own lines held where they are on the clean face, as spectra are aligned in practice. A measured spectrum counts from the sample's Fermi level, and so lies several eV lower, so it's the distances between the lines here, the substrate's included, that compare with one. A shift is this line less the other, so that a positive one is a higher binding energy. Its initial-state part is the change in the depth of the shell's Kohn–Sham level without a hole, and its final-state part is the rest, which is negative where the hole is better screened. Satellites, multiplets and vibrations are left out.", "method": "Plane-wave PAW DFT in VASP 6.6.1, in r²SCAN, HSE06 and PBEsol, all on that one structure, with a cutoff of 450 eV, real-space projectors, Gaussian smearing of 0.05 eV, the Γ point, and the Coulomb kernel cut off across the vacuum. The PAW files are H, O, Hf_sv_GW, Zn and C. Each energy is the difference of two self-consistent total energies, with and without the hole (ΔSCF). The hole is spherical and has no spin, and the rest of the core is frozen. The runs have no spin. The electron leaves the slab. Our own classical correction turns the thin slab, with a hole in every cell, into a thick solid with one hole. It treats the hole as a charge in a layered dielectric (after Komsa and Pasquarello, Phys. Rev. Lett. 110, 095505, 2013), whose permittivity is the slab's own answer to a field in r²SCAN. With a hole the bands' fillings are held, with few or no empty bands, so VASP's warnings of too few bands and of their order are expected. The energy is minimised until a step gains under 3 meV, or for at most 16 steps (twice, if those still gain over 30), in PBEsol from the ground state's orbitals, and then in each other functional from the last one's. That aims at the state which grows out of the ground state, though where the hole pulls an empty level down, electrons can drift into it. Charges are Bader's, from critic2, and count the hole's own. They're only a rough guide to a shift, since a hole makes its atom's basin swell, and the border between two atoms of one element moves easily. So a species' gain of Bader electrons overstates what the hole draws from the slab, most of all where its atom is bonded to the surface. A bond here is a distance within about 0.4 Å of the sum of two covalent radii.", "scale": "The calculation gives only differences, so each functional is made to match one measured line of each element, which no shift depends on: Zn 2p3/2 at 1021.8 eV from the Fermi level in zinc (as given by the X-Ray Data Booklet), with HSE06 made to match r²SCAN on ZnMe2 gas instead; C 1s at 290.84 eV in CH4 gas (as given by Wang and Chong, 2025); Hf 4f7/2 at 14.2 eV from the Fermi level in hafnium (as given by the X-Ray Data Booklet), with HSE06 made to match r²SCAN on HfCl4 gas instead; O 1s at 539.9 eV in H2O gas (as given by Ozaki et al., 2016). ", "known_errors": "Our lab check was on OH, water and small molecules on oxides, half of them on TiO₂. r²SCAN missed 14 measured shifts between two lines of one element in one sample by 0.30 eV on average, or 11% of their mean size (HSE06 by 0.31 eV and PBEsol by 0.29 eV), and by 1.1 at most, and had the right sign in 14 of the 14 of 0.2 eV or more. It missed 4 distances between lines of unlike elements by 0.34 eV on average, or 0.16% (HSE06 by 0.26 eV and PBEsol by 0.53 eV), and by 0.5 at most. That met our own marks. It had no case like this one, with such a species on this sort of substrate, so these values' errors may be larger. A transition metal's own line in a compound is less sure: r²SCAN missed 6 measured shifts of Ti, Cr, Fe and Co between gases by 0.45 eV on average, or 18% (HSE06 by 0.30 eV). The scale of Zn and Hf is set in a metallic crystal, and carries over to other materials less well. On such scales r²SCAN's binding energies of gases were off from measurements by -0.1 to +0.1 eV for Sn, -1.2 to -0.3 eV for Ti, -1.1 to -0.3 eV for Cr, +0.3 to +0.4 eV for Fe and +0.2 to +0.9 eV for Co (at most 0.3%), and no other element was tested. A distance between such a line and another element's has that error too, and shifts between like compounds should be surer. On the molecules by which we chose the PAW files, r²SCAN's shifts differed on average from those of all-electron PySCF, whose whole core relaxes, by 0.14 eV for Zn (6%; 3 molecules; 0.29 eV in the final-state part alone), 0.05 eV for C (1%; 10 molecules; 0.03 eV in the final-state part alone), 0.04 eV for Hf (2%; 3 molecules; 0.25 eV in the final-state part alone) and 0.03 eV for O (2%; 8 molecules; 0.05 eV in the final-state part alone). In tests on a few insulators and semiconductors, a line moved by 0.03 eV on average and 0.16 at most with the holes twice as far apart, at the same coverage (21 holes, in PBEsol); by 0.03 eV on average and 0.10 at most with a thicker slab (9 holes, in PBEsol); by 0.01 eV on average and 0.08 at most with a finer k-mesh (15 holes, in PBEsol); by 0.03 eV on average and 0.13 at most with a cutoff of 600 eV and exact projectors (9 holes, in r²SCAN). Between our thin slabs of one compound, the distance of the substrate's own lines from each other varies by up to about 0.4 eV (0.7 in SrTiO₃). No shift of a surface species from a free molecule was checked against measurements, and such a one also has the error of the face's vacuum level. The lines are for this coverage, and include the field of the species in the other cells. In three PBEsol tests outside metals, a quarter of the coverage moved a line by 0.14 to 0.37 eV, or 14 to 27% of the species' change to the vacuum level. A line also depends on its structure: bonds 0.02 Å shorter moved one molecule's Hf 4f by 0.22 eV.", "substrate": {"about": "Its own lines are of a hole on one atom near the clean slab's middle, which is only 5 Å under its outermost atoms, moved by their initial-state shifts to the mean of that element's atoms there.", "binding_energy_eV": {"Hf 4f7/2": {"r²SCAN": 21.33, "HSE06": 21.31, "PBEsol": 20.97}, "O 1s": {"r²SCAN": 535.2, "HSE06": 535.2, "PBEsol": 535.35}}, "standard_deviation_of_those_atoms'_levels_in_r²SCAN_eV": {"Hf": 0.05, "O": 0.21}, "electronic_permittivity_in_the_slab's_middle_in_r²SCAN": 4.5, "change_of_the_vacuum_level_from_the_clean_face's_in_r²SCAN_eV": -0.18}, "lines": [{"line": "Zn 2p3/2", "atom": "Zn1", "which_is": "Zn in ZnEt2, bonded to 2 C, and to 2 O of the surface", "atoms_like_it_with_itself": 1, "bond_lengths_ang": {"C": [1.99, 2.07], "surface O": [2.05, 2.14]}, "height_over_the_clean_face's_outermost_heavy_atom_ang": 0.5, "binding_energy_eV": {"r²SCAN": 1026.17, "HSE06": 1026.19, "PBEsol": 1026.1}, "shifts": [{"from": "free ZnEt2's Zn bonded to 2 C", "eV": {"r²SCAN": -2.25, "HSE06": -2.22, "PBEsol": -2.26}, "initial-state_part_in_r²SCAN_eV": -0.92, "final-state_part_in_r²SCAN_eV": -1.33}], "in_r²SCAN": {"bader_charge_without_and_with_the_hole_e": [0.98, 1.53], "species'_gain_of_bader_electrons_with_the_hole": 0.22, "correction_for_the_hole's_images_already_included_eV": 2.58}}, {"line": "C 1s", "atom": "C2", "which_is": "C in ZnEt2, bonded to 2 H, C and Zn, and to Hf of the surface", "atoms_like_it_with_itself": 1, "bond_lengths_ang": {"H": [1.1, 1.11], "C": [1.53], "Zn": [2.07], "surface Hf": [2.61]}, "height_over_the_clean_face's_outermost_heavy_atom_ang": 1.0, "binding_energy_eV": {"r²SCAN": 288.68, "HSE06": 288.73, "PBEsol": 288.81}, "shifts": [{"from": "free ZnEt2's C bonded to 2 H, C and Zn", "eV": {"r²SCAN": -0.78, "HSE06": -0.74, "PBEsol": -0.8}, "initial-state_part_in_r²SCAN_eV": 0.6, "final-state_part_in_r²SCAN_eV": -1.38}], "in_r²SCAN": {"bader_charge_without_and_with_the_hole_e": [-0.44, -1.18], "species'_gain_of_bader_electrons_with_the_hole": 0.22, "correction_for_the_hole's_images_already_included_eV": 2.64}}, {"line": "C 1s", "atom": "C3", "which_is": "C in ZnEt2, bonded to 2 H, C and Zn", "atoms_like_it_with_itself": 1, "bond_lengths_ang": {"H": [1.1, 1.11], "C": [1.53], "Zn": [1.99]}, "height_over_the_clean_face's_outermost_heavy_atom_ang": 1.1, "binding_energy_eV": {"r²SCAN": 288.36, "HSE06": 288.37, "PBEsol": 288.49}, "shifts": [{"from": "free ZnEt2's C bonded to 2 H, C and Zn", "eV": {"r²SCAN": -1.1, "HSE06": -1.09, "PBEsol": -1.13}, "initial-state_part_in_r²SCAN_eV": 0.22, "final-state_part_in_r²SCAN_eV": -1.32}], "in_r²SCAN": {"bader_charge_without_and_with_the_hole_e": [-0.28, -1.1], "species'_gain_of_bader_electrons_with_the_hole": 0.18, "correction_for_the_hole's_images_already_included_eV": 2.68}}, {"line": "C 1s", "atom": "C4", "which_is": "C in ZnEt2, bonded to 3 H and C", "atoms_like_it_with_itself": 1, "bond_lengths_ang": {"H": [1.09, 1.09, 1.09], "C": [1.53]}, "height_over_the_clean_face's_outermost_heavy_atom_ang": 1.9, "binding_energy_eV": {"r²SCAN": 289.18, "HSE06": 289.19, "PBEsol": 289.19}, "shifts": [{"from": "free ZnEt2's C bonded to 3 H and C", "eV": {"r²SCAN": -1.19, "HSE06": -1.19, "PBEsol": -1.22}, "initial-state_part_in_r²SCAN_eV": -0.06, "final-state_part_in_r²SCAN_eV": -1.13}], "in_r²SCAN": {"bader_charge_without_and_with_the_hole_e": [0.1, -1.07], "species'_gain_of_bader_electrons_with_the_hole": 0.14, "correction_for_the_hole's_images_already_included_eV": 2.82}}, {"line": "C 1s", "atom": "C5", "which_is": "C in ZnEt2, bonded to 3 H and C", "atoms_like_it_with_itself": 1, "bond_lengths_ang": {"H": [1.09, 1.09, 1.09], "C": [1.53]}, "height_over_the_clean_face's_outermost_heavy_atom_ang": 1.6, "binding_energy_eV": {"r²SCAN": 289.48, "HSE06": 289.51, "PBEsol": 289.48}, "shifts": [{"from": "free ZnEt2's C bonded to 3 H and C", "eV": {"r²SCAN": -0.88, "HSE06": -0.86, "PBEsol": -0.93}, "initial-state_part_in_r²SCAN_eV": 0.3, "final-state_part_in_r²SCAN_eV": -1.18}], "in_r²SCAN": {"bader_charge_without_and_with_the_hole_e": [0.06, -1.08], "species'_gain_of_bader_electrons_with_the_hole": 0.15, "correction_for_the_hole's_images_already_included_eV": 2.77}}, {"line": "Hf 4f7/2", "atom": "Hf6", "which_is": "surface Hf bonded to 6 O and H, and to C of the species", "atoms_like_it_with_itself": 1, "bond_lengths_ang": {"O": [2.03, 2.09, 2.16, 2.17, 2.2, 2.21], "H": [2.29], "species C": [2.61]}, "height_over_the_clean_face's_outermost_heavy_atom_ang": -1.6, "binding_energy_eV": {"r²SCAN": 21.4, "HSE06": 21.41, "PBEsol": 21.04}, "shifts": [{"from": "the substrate's own line", "eV": {"r²SCAN": 0.07, "HSE06": 0.1, "PBEsol": 0.07}, "initial-state_part_in_r²SCAN_eV": 0.09, "final-state_part_in_r²SCAN_eV": -0.02}], "in_r²SCAN": {"bader_charge_without_and_with_the_hole_e": [2.62, 2.71], "correction_for_the_hole's_images_already_included_eV": 2.39}}, {"line": "O 1s", "atom": "O7", "which_is": "surface O bonded to 3 Hf, and to Zn of the species", "atoms_like_it_with_itself": 1, "bond_lengths_ang": {"Hf": [2.12, 2.18, 2.2], "species Zn": [2.05]}, "height_over_the_clean_face's_outermost_heavy_atom_ang": -1.6, "binding_energy_eV": {"r²SCAN": 534.95, "HSE06": 534.94, "PBEsol": 535.1}, "shifts": [{"from": "the substrate's own line", "eV": {"r²SCAN": -0.25, "HSE06": -0.25, "PBEsol": -0.25}, "initial-state_part_in_r²SCAN_eV": -0.26, "final-state_part_in_r²SCAN_eV": 0.01}], "in_r²SCAN": {"bader_charge_without_and_with_the_hole_e": [-1.34, -0.83], "correction_for_the_hole's_images_already_included_eV": 2.4}}, {"line": "O 1s", "atom": "O8", "which_is": "surface O bonded to H and Hf, and to Zn of the species", "atoms_like_it_with_itself": 1, "bond_lengths_ang": {"H": [0.96], "Hf": [2.09], "species Zn": [2.14]}, "hydrogen_bonds": ["accepted from O, 2.18 Å from the H"], "height_over_the_clean_face's_outermost_heavy_atom_ang": 0.0, "binding_energy_eV": {"r²SCAN": 536.61, "HSE06": 536.57, "PBEsol": 536.62}, "shifts": [{"from": "the substrate's own line", "eV": {"r²SCAN": 1.4, "HSE06": 1.37, "PBEsol": 1.27}, "initial-state_part_in_r²SCAN_eV": 0.38, "final-state_part_in_r²SCAN_eV": 1.02}], "in_r²SCAN": {"bader_charge_without_and_with_the_hole_e": [-1.3, -0.79], "correction_for_the_hole's_images_already_included_eV": 2.51}}], "agreement_of_the_functionals": {"shifts_whose_sign_they_agree_on": 7, "shifts_whose_sign_they_disagree_on": 0, "other_shifts_within_0.1_eV_of_zero_in_one_or_more": 1, "their_mean_span": "0.05 eV, or 5% of the shifts' mean size"}, "clean_face's_top_atoms'_binding_energies_in_r²SCAN_eV": ["O bonded to H and Hf, 0.0 Å deep: 535.96", "Hf bonded to 7 O, 1.9 Å deep: 21.28", "Hf bonded to 7 O, 2.2 Å deep: 21.59", "O bonded to H and 2 Hf, 0.6 Å deep: 536.22", "O bonded to 3 Hf, 1.3 Å deep: 534.75", "O bonded to 3 Hf, 1.2 Å deep: 535.15", "Hf bonded to 6 O, 1.9 Å deep: 21.52", "O bonded to 4 Hf, 2.8 Å deep: 535.51", "O bonded to 3 Hf, 2.0 Å deep: 534.75", "O bonded to 3 Hf, 1.7 Å deep: 535.11", "O bonded to 3 Hf, 3.2 Å deep: 535.19"], "structure": {"about": "In Å, with z along the outward normal. The atoms with lines are numbered, and the rest of the species and the slab's nearest atoms follow.", "cell_ang": [[11.87, 0.0, 0.0], [-4.945, 11.033, 0.0], [0.0, 0.0, 24.0]], "atoms": ["Zn1 0.00 0.00 0.00", "C2 0.40 1.96 0.50", "C3 0.69 -1.75 0.64", "C4 1.98 -1.51 1.42", "C5 -0.85 2.60 1.13", "Hf6 0.87 2.00 -2.06", "O7 -0.04 0.00 -2.05", "O8 -2.10 0.04 -0.45", "H 2.40 -2.43 1.83", "H 2.75 -1.05 0.79", "H 1.82 -0.82 2.26", "H -0.07 -2.21 1.28", "H 0.92 -2.56 -0.08", "H -1.35 1.90 1.80", "H -0.60 3.48 1.74", "H -1.58 2.92 0.39", "H 1.02 2.77 0.09", "H 1.08 1.61 1.30", "H -2.74 0.43 0.15", "O 2.12 3.55 -2.44", "O 1.88 1.05 -3.62", "Hf -2.14 0.42 -2.51", "Hf 0.37 -2.06 -2.37", "O 2.64 1.15 -1.15", "O -0.92 2.03 -3.28", "H -3.15 -1.86 -0.69", "O -0.22 3.89 -1.69", "H 3.13 1.87 -0.69", "O -1.74 -1.58 -3.11", "O -0.89 -3.62 -1.66", "O -1.75 7.11 -0.51", "O 1.48 -3.85 -2.47", "O -4.11 -0.13 -2.38", "O 2.38 -1.46 -2.25", "H -0.96 7.08 0.04", "O -3.05 4.84 -1.12", "O 3.85 3.49 -0.47", "O -3.23 2.24 -2.23", "H -2.53 5.59 -0.73", "O -3.71 -2.53 -1.11", "O 0.40 -2.25 -4.36", "Hf -2.00 3.84 -2.73"]}, "run_times": ["the ground state of a slab in VASP, in PBEsol and then r²SCAN and then HSE06, with its answer to a field (141 atoms): 3,197 s on 16 vCPUs (AMD EPYC).", "a core hole of a slab in VASP, in PBEsol and then r²SCAN and then HSE06, 8 runs (141 atoms): 1,845 to 3,248 s each on 16 vCPUs (AMD EPYC, Intel Xeon)."]}